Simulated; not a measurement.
{"formula": "Ag2Zr(SeO3)2F2", "space_group": "Cmce", "property": "point defect", "of": {"defect": "Tm on Ag's site", "site": ["Ag", "8d", 0.2204, 0, 0]}, "method": {"name": "DD-RSH-CAM supercell at one k-point, with the atoms held where r²SCAN left them after a search in PBEsol, and corrected for its size, with the 4f electrons of Tm held in the core, as many as Tm³⁺ has", "program": "VASP 6.6.1, with our DFT code for the band gap and the permittivities, and pydefect 0.10.1 for the correction", "known_error": "This sort of defect wasn't checked systematically, but donors' levels deeper than 0.1 eV were 0.4 eV from measured ones on average, and anion vacancies' 0.2 eV; any level at which the 4f shell of Tm gains or loses an electron is missing, and so is any charge that needs one."}, "notes": ["VASP then ran DD-RSH-CAM on three of the defect's structures and on the perfect cell, with the atoms held. Those are the states that were stable in r²SCAN or might become so, and the hybrid hasn't tested any other charge. The valence-band top is the perfect cell's highest level, moved by r²SCAN's step from its k-point to the true top, and the gap of 5.5 eV is DD-RSH-CAM's by our DFT code. DD-RSH-CAM's share of exact exchange falls from 100% at short range to 26% at long range, which is the inverse of the crystal's electronic permittivity, and is half way between at 0.4 Å. Where a band edge is made of d levels whose shell isn't full, DD-RSH-CAM's gap can be far too wide: by 1 to 3 eV in the monoxides from MnO to NiO (Liu et al., 2020, J. Phys.: Condens. Matter 32, 015502). In our tests it is 0.7 eV too wide in TiO₂, whose shell is empty, and in LiCoO₂, whose cobalt has no moment, it is 6.5 eV where HSE06 gives 4.2.", "Only the nearest neighbours are listed, so longer bonds may be left out.", "The remaining notes are on the crystal's structure and ground state.", "r²SCAN puts Cu's and Ag's filled d levels too high, so such a compound's gap is typically 0.8 to 1.5 eV too narrow, and can close."], "caution": "Some of these results are doubtful; see the notes after them.", "structure": {"cell": {"a": 7.404, "b": 31.432, "c": 6.29}, "sites": [["Ag", "8d", 0.2204, 0, 0], ["Ag", "8e", 0.25, 0.2328, 0.25], ["Zr", "8e", 0.25, 0.1193, 0.25], ["Se", "8f", 0, 0.0756, 0.6623], ["Se", "8f", 0, 0.182, 0.8721], ["O", "8f", 0, 0.0243, 0.7364], ["O", "8f", 0, 0.2353, 0.9161], ["O", "16g", 0.183, 0.0741, 0.491], ["O", "16g", 0.1823, 0.1685, 0.0259], ["F", "8f", 0, 0.0933, 0.1215], ["F", "8f", 0, 0.1453, 0.3869]], "relaxed_in": "r²SCAN", "starting_structure": "a measured one from the Crystallography Open Database"}, "values": {"host_band_gap_eV": 5.54, "stable_charges": [2, 0], "further_charges_may_be_stable": true, "transition_levels": [{"charges": "+2/0", "above_valence_band_eV": 3.75, "below_conduction_band_eV": 1.79}]}, "ground_state": {"method": "r²SCAN", "program": "our DFT code", "energy_above_hull_meV_per_atom": 0, "magnetic_order": "none"}, "notes_on_the_results": {"notes": ["Charges from +2 to 0 were calculated, in a supercell of 104 atoms whose images lie 9.7 Å apart. There, at one mean-value k-point, away from Γ, VASP relaxed 13 defect structures with PBEsol, and then, with r²SCAN, the best at each charge that the defect held. A relaxation stops, often at its first step in the second functional, once it is predicted to gain under 4 meV more in the first or 8 meV in the second, and that gain is counted. One that runs out of steps may have up to 50 meV left. The size correction (after Kumagai and Oba) uses a static permittivity of 8.8 to 10.7 by axis. Of two sites it is on the one that is lowest at a charge of +2, by 0.51 eV in PBEsol. Its other charges were started only there, and on another site its levels may differ.", "As the Fermi level rises through the gap, the defect's charge goes from +2 to 0. (+2/0) lies 3.75 eV above the valence-band top and 1.79 eV below the conduction-band bottom. It takes more than one electron at once (negative U), and there the charge +1 lies 0.37 eV higher. No negative state was found to be stable in the gap.", "Counting from the valence-band top, the study from r²SCAN's energies, in HSE06's gap of 3.8 eV, has (+2/0) at 2.28 eV. That puts (+2/0) 1.48 eV below HSE06's conduction-band bottom.", "At a charge of +2, it has 6 O at 2.21 to 2.34 Å, where Ag had 6 O at 2.44 to 2.66 Å. At a charge of 0, it has 6 O at 2.02 to 2.43 Å, where Ag had 6 O at 2.44 to 2.66 Å, and one O atom has moved 1.2 Å off its site.", "At a charge of +1, DD-RSH-CAM leaves a force of 1.4 eV/Å, net of any in the perfect cell, on an atom of a localised state that misses being stable by 0.37 eV, so that state might gain up to some tenths of an eV by relaxing.", "At a charge of 0 at least one starting structure didn't settle, or rearranged the whole cell, and is left out. The 4f electrons of Tm are held in the core, so any band edge, level or trapping that they would bring is left out. No run was made at a negative charge, since the search stops where PBEsol shows no level of the defect's own for more electrons, so such a state isn't ruled out."]}, "run_times": {"this_property": ["Our DFT code, r²SCAN DFPT permittivity and Born charges with their ground state (52 atoms, 32 k-points, further k-points of its own for the field's response): 82 s on 16 vCPUs (AMD EPYC).", "Our DFT code, RPA@r²SCAN dielectric matrix at one q-point with its ground state (52 atoms, 4 k-points, 3,053 empty bands, 100 eV screening cutoff): 4.6 min on 16 vCPUs (AMD EPYC).", "Our DFT code, DD-RSH-CAM single point (52 atoms, 12 k-points): 4.3 min on 32 vCPUs (AMD EPYC).", "Our DFT code, r²SCAN single point (52 atoms, 12 k-points): 22 s on 4 vCPUs (AMD EPYC).", "Our DFT code, HSE06 single point (52 atoms, 12 k-points): 2.9 min on 32 vCPUs (AMD EPYC).", "Our DFT code, r²SCAN single point with band energies (52 atoms, 32 k-points, bands at 4 k-points): 14 s on 16 vCPUs (AMD EPYC).", "Our DFT code, r²SCAN DFPT Γ-point phonons, permittivity and Born charges with their ground state (52 atoms, 32 k-points, further k-points of its own for the field's response): 7.3 min on 16 vCPUs (AMD EPYC).", "pydefect, finite-size charge corrections, 12 runs: 2 to 3 s each on 4 vCPUs (AMD EPYC), summing to 29 s.", "Its runs, timed or not, include those on the perfect crystal, and the semilocal search for the defect's structures."]}}